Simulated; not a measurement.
{"formula": "Eu", "space_group": "Cmme", "property": "sound speeds, the Debye temperature, and rough estimates of the thermal conductivity", "method": {"name": "Christoffel's equation for sound, starting from the crystal as relaxed in r²SCAN+D4", "program": "dft", "run_in": "r²SCAN+D4", "by_quantity": ["Debye temperature, longitudinal speed of sound, transverse speed of sound: r²SCAN+D4, from the elastic constants"], "in_general": "The elastic constants, from strained cells in the ground state's own method, give the speeds and the Debye temperature. Cahill's model gives the conductivity of a glass, and Slack's formula a rough one for the crystal, with no scattering calculated and the anharmonicity guessed from Poisson's ratio. In our test on 51 measured crystals, with r²SCAN's elastic constants, Slack's was typically off by a factor of 2.6, either way. The ground state's own program gives the stresses. Our own scripts fit the elastic constants to them, and apply the published formulas."}, "values": {"longitudinal_sound_speed_of_a_polycrystal_in_km/s": 2.21, "shear_sound_speed_of_a_polycrystal_in_km/s": 1.29, "Debye_mean_of_the_sound_speeds_in_km/s": 1.39, "highest_sound_speed_in_any_direction_in_km/s": 2.56, "lowest_sound_speed_in_any_direction_in_km/s": 0.82, "acoustic_impedance_of_a_polycrystal_in_MRayl": 13.0, "Debye_temperature_from_the_elastic_constants_in_K": 118, "least_lattice_thermal_conductivity_at_300_K_by_Cahill's_model_in_W/(m_K)": 0.22, "lattice_thermal_conductivity_at_300_K_by_Slack's_formula_in_W/(m_K)": null}, "structure": {"cell": {"a": 4.561, "b": 6.129, "c": 6.108}, "sites": [["Eu", "4g", 0, 0.25, 0.2348]], "relaxed_in": "r²SCAN+D4", "starting_structure": "a measured one from the Crystallography Open Database"}, "notes_on_the_results": {"notes": ["Sound, from the elastic constants by the DFT code's r²SCAN+D4: in a polycrystal 2.21 km/s lengthwise and 1.29 in shear, from a bulk modulus of 15.6 GPa, a shear modulus of 9.9 GPa and a density of 5.91 g/cm³. Its acoustic impedance is 13.0 MRayl.", "The three waves' speeds in km/s are 1.78, 1.75 and 1.69 along a; 2.34, 1.69 and 1.02 along b; 2.38, 1.75 and 1.02 along c. Over all directions they range from 0.82 to 2.56.", "Debye temperature: 118 K, from a mean speed of 1.39 km/s, which is over the single crystal's directions and weights the slowest waves most.", "Cahill's model gives 0.22 W/(m K) at 300 K for the conductivity that its lattice would have as a glass, which is roughly the least that it could have.", "In r²SCAN+D4 it is a metal, whose electrons carry and scatter heat, so Slack's estimate is left out.", "A scan of these strained cells with the program dftd4 found no sharp step in D4."]}, "run_times": {"this_calculation": ["r²SCAN+D4 relaxation in a fixed cell for the elastic constants, 7 runs (4 atoms, 2,166 k-points, spin-polarised): from 89 s (1 step) to 6.7 min (5 steps) on 16 vCPUs, summing to 22 min.", "dftd4, D4 dispersion coefficients under strain (4 atoms): 2 s on 4 vCPUs (AMD EPYC).", "Together these used 5.8 vCPU-hours."]}}